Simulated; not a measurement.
{"formula": "CsLaSiO4", "space_group": "P2_1/m", "property": "refractive index and optical absorption", "method": {"name": "r²SCAN by independent particles, moved to HSE06's gap, without excitons, local fields, phonons or spin–orbit coupling", "program": "dft", "known_error": "In our tests on 54 crystals with direct gaps over 1.2 eV, it missed the refractive index measured below the gap by 3% on average, while Abbe numbers were about a quarter too high, and absorption near the edge was often only half the measured."}, "notes": ["r²SCAN misplaces the f levels of La, so the transitions from or to them are unreliable.", "The onsets share the error of HSE06's gap. In our tests on 19 crystals other than halides to which it gave over 6 eV, HSE06 missed the measured gap, mostly an edge of absorption, by 0.65 eV on average, and was usually too narrow.", "The remaining notes are on the crystal's structure and ground state.", "The gap in r²SCAN is typically 20 to 30% too narrow, by our tests."], "values": {"refractive_index_at_long_wavelengths": 1.71, "electronic_permittivity": 2.92, "refractive_index_at_589_nm": 1.73, "refractive_index_at_589_nm_by_polarisation": {"nearly perpendicular to the ab plane": 1.71, "along b": 1.72, "at 4° from a": 1.76}, "birefringence_at_long_wavelengths": 0.041, "birefringence_at_589_nm": 0.044, "abbe_number": 52, "onset_of_direct_absorption_at_1_per_μm_eV": 6.45, "onset_above_band_gap_eV": 0.2, "onset_of_direct_absorption_at_10_per_μm_eV": 6.66, "direct_absorption_at_589_nm_per_μm": 0, "efficiency_of_an_ideal_solar_cell_0.5_μm_thick_by_direct_absorption_percent": 0.0}, "structure": {"cell": {"a": 5.922, "b": 5.742, "c": 8.037, "beta": 106.81}, "sites": [["Cs", "2e", 0.2121, 0.25, 0.4328], ["La", "2e", 0.2651, 0.25, 0.9498], ["Si", "2e", 0.7289, 0.25, 0.8425], ["O", "2e", 0.8965, 0.25, 0.7146], ["O", "2e", 0.9054, 0.25, 0.0424], ["O", "4f", 0.4481, 0.5253, 0.1779]], "relaxed_in": "r²SCAN", "starting_structure": "a calculated one from the Alexandria database"}, "ground_state": {"method": "r²SCAN", "program": "dft", "energy_above_hull_meV_per_atom": 26, "magnetic_order": "none"}, "notes_on_the_results": {"notes": ["Every transition is moved up by 0.98 eV, which makes the least direct gap 6.27 eV, as in HSE06. The band gap in HSE06 is 6.25 eV, and without phonons nothing is absorbed between the two.", "The transition across r²SCAN's least direct gap, at Γ, is weak: its Kane energy 2|p|²/m is 0.46 eV, as a mean over polarisations. The first transition at that point whose mean Kane energy is 1 eV or more lies 0.83 eV higher.", "Some polarisation reaches 1 per μm at 6.33 eV, and at 6.61 eV all of them do, a spread of 0.28 eV. The first polarisation lies along b and the last nearly perpendicular to the ab plane, 90° apart.", "Up to 13 eV, the mean ε₂, smoothed by 0.1 eV, has peaks of 1.6 at 7.0 eV and 3.6 at 9.6 eV."]}, "run_times": {"this_property": ["HSE06 single point with band energies (14 atoms, 24 k-points, bands at 7 k-points): 27 s on 16 vCPUs (Intel Xeon).", "r²SCAN single point with independent-particle optics (14 atoms, 72 k-points, 36-point k-mesh for the optics, 124 bands, k·p interpolation between the k-points): 88 s on 4 vCPUs (Intel Xeon).", "r²SCAN single point with independent-particle optics (14 atoms, 72 k-points, 1 k-point for the optics, 55 empty bands): 37 s on 4 vCPUs (Intel Xeon).", "Together these used 16 vCPU-minutes."]}}